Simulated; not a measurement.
{"formula": "Ce2CuGe6", "space_group": "Amm2", "property": "plasma frequency and Fermi velocity", "method": {"name": "r²SCAN", "program": "The DFT code and BoltzTraP2 26.3.1", "known_error": "In our tests on 28 metals, its plasma frequencies missed the measured ones by 13% in the median and were mostly too high, most of all in the magnets Fe and FeSn, at 1.7 and 2.6 times the measured."}, "notes": ["The sums over the Fermi surface are at 300 K, without spin–orbit coupling. The plasma frequency is Drude's, unscreened. All electrons are taken to have one mean free path λ, which isn't calculated. Correlations that make electrons heavier are left out.", "These are the figures of the magnetic order that is given, and can change much with that order.", "Where Ce's 4f states lie at the Fermi level, their correlation can make the real velocity and plasma frequency far lower.", "The remaining notes are on the crystal's structure and ground state.", "A real form can lie above another if it is made at high pressure or temperature. DFT can also misrank two forms, as r²SCAN puts rutile above anatase, and hcp Co above bcc.", "r²SCAN leaves the 4f electron of trivalent Ce at the Fermi level, which can make an insulator a metal. A partly filled 4f shell has several states in r²SCAN, and a calculation can end in one that is up to 0.1 eV per atom above the lowest.", "r²SCAN can give a metal moments that are too large, or that the real one lacks, and can choose the wrong order."], "caution": "Some of these results are doubtful; see the notes after them.", "structure": {"cell": {"a": 4.19, "b": 4.101, "c": 21.709}, "sites": [["Ce", "2a", 0, 0, 0], ["Ce", "2a", 0, 0, 0.3317], ["Cu", "2b", 0.5, 0, 0.5562], ["Ge", "2a", 0, 0, 0.6133], ["Ge", "2a", 0, 0, 0.7262], ["Ge", "2b", 0.5, 0, 0.1137], ["Ge", "2b", 0.5, 0, 0.2272], ["Ge", "2b", 0.5, 0, 0.4469], ["Ge", "2b", 0.5, 0, 0.8791]], "relaxed_in": "r²SCAN", "starting_structure": "a calculated one from the Materials Project"}, "values": {"plasma_frequency_eV": 2.65, "rms_fermi_velocity_1e5_m_per_s": 3.51, "resistivity_times_mean_free_path_1e-16_ohm_m2": 29.4, "lowest_plasma_frequency_eV": 1.76, "highest_plasma_frequency_eV": 3.08, "resistivity_times_mean_free_path_along_best_axis_1e-16_ohm_m2": 22.2, "resistivity_times_mean_free_path_along_worst_axis_1e-16_ohm_m2": 55.6, "spin_polarisation_of_current_percent": -16}, "ground_state": {"method": "r²SCAN", "program": "dft", "energy_above_hull_meV_per_atom": 61, "magnetic_order": "ferrimagnetic", "kind_of_order_is_decided_in_this_method": false}, "notes_on_the_results": {"notes": ["The plasma frequency is 3.08 eV along b, 2.92 along a and 1.76 along c, with a root mean square of 2.65.", "The resistivity times λ is 22.2 × 10⁻¹⁶ Ω m² along b, 25.6 along a and 55.6 along c, with a harmonic mean of 29.4.", "The mean plasma frequency is 1.71 eV for the majority spin and 2.02 eV for the minority spin, which add in squares. In these sums the two spins have 0.30 and 0.16 states per eV and atom, with root-mean-square velocities of 2.81 and 4.54 × 10⁵ m/s. With one relaxation time, the current's spin polarisation is 16%, in favour of the minority spin.", "These figures aren't quite converged: between the two densest k-meshes that were used, the lowest, the middle and the highest plasma frequency differ by 0.01, 0.15 and 0.14 eV, and their root mean square by 4%.", "A check of the slopes at some points suggests that the interpolation makes the plasma frequency about 3% too low.", "The remaining notes are on the crystal's structure and ground state.", "The crystal lies 61 meV per atom above another structure of this formula, one built by analogy with a form of Dy₂PdGe₆, in space group Cmce, which is not calculated here and has only an estimate. Such an estimate is often off by about 5 meV per atom. The estimate rests on a stored DFT result in the DFT code's r²SCAN.", "The magnetic order is undecided, since the lowest states are too close to rank with confidence.", "In its magnetic order, a distortion shifts atoms by up to 0.01 Å, which is averaged out in the structure that is given."]}, "run_times": {"this_property": ["r²SCAN single point with band energies, 32 runs (18 atoms, 240 k-points, spin-polarised): from 18 min (bands at 513 k-points) to 28 min (bands at 514 k-points) on 32 vCPUs (AMD EPYC), summing to 12 h.", "r²SCAN single point with band energies, 69 runs (18 atoms, 240 k-points, spin-polarised): from 12 min (bands at 168 k-points) to 42 min (bands at 382 k-points) on 16 vCPUs, summing to 23 h.", "BoltzTraP2, band interpolation and Boltzmann transport, 4 runs (18 atoms, 21 bands): from 5 s (67 irreducible k-points) to 12 s (1,145 irreducible k-points) on 4 vCPUs, summing to 30 s.", "BoltzTraP2, band interpolation and Boltzmann transport, 2 runs (18 atoms): 42 s (21 bands, 3,441 irreducible k-points) and 6.7 min (22 bands, 9,754 irreducible k-points) on 32 vCPUs (AMD EPYC).", "Together these used 758 vCPU-hours."]}}